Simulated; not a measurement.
{"formula": "Sr2TiPt4Sn3", "space_group": "P-4m2", "property": "orbital make-up of the electronic states", "method": {"name": "r²SCAN, with Löwdin's projections of the states", "program": "our DFT code", "known_error": "In our tests on 61 crystals, our DFT code and VASP agreed within 0.05 eV on a centre and 1 point on a share nine times in ten, but another choice of orbitals often changes a share by 10 to 60% of itself, and typically moves a centre by 0.1 eV, or by 0.3 for an early metal's d and 0.7 for a metal's p."}, "notes": ["Our DFT code projects the states on free atoms' orbitals, made orthogonal by Löwdin's method, and our own script averages over energy, so counts and shares are approximate.", "A shell's centre is the mean energy of the middle 80% of its filled states, over all its element's atoms, and its marks are the means around their 10% and 90% points. Its count includes its share of the bonds, so a formally empty shell has one too.", "Energies are from the Fermi level, and states are counted down to −12 eV, or −17 for Ti 3d, Sn 5s and Sn 5p. A shell may have gaps between its marks, so its centre is a mean and needn't be a level. Weight in a distant band can pull a mark far out, and the centre too.", "Densities of states are of both spins, and are converged to about 5%, except beside narrow peaks and in dips. Those at the Fermi level are averaged over about 0.1 eV, so beside a steep edge they take in its tail.", "The rest of the states lies in shells that aren't named, such as most elements' outer s, or in no orbital, as between the atoms. Most metals' empty p shells aren't projected on, so their neighbours' counts and shares take in part of that weight.", "The empty d shell of Sr is projected on for the shares, and not for the counts.", "The d shell of Sr is wide enough to take in part of the neighbours' states, so its weight at the Fermi level can be too high.", "These states are calculated without spin–orbit coupling, which would split Pt 5d and Sn 5p.", "The remaining notes are on the crystal's structure and ground state.", "r²SCAN can give a metal moments that are too large, or that the real one lacks, and can choose the wrong order."], "caution": "The crystal's structure or ground state is in some doubt; see the notes after the results.", "structure": {"cell": {"a": 4.581, "c": 10.755}, "sites": [["Sr", "2g", 0, 0.5, 0.2556], ["Ti", "1a", 0, 0, 0], ["Pt", "1c", 0.5, 0.5, 0.5], ["Pt", "1d", 0, 0, 0.5], ["Pt", "2g", 0, 0.5, 0.8734], ["Sn", "1b", 0.5, 0.5, 0], ["Sn", "2g", 0, 0.5, 0.6282]], "relaxed_in": "r²SCAN", "starting_structure": "a calculated one from the Alexandria database"}, "values": {"filled_shells": {"Ti 3d": {"electrons_per_atom": 2.8, "centre_eV": -1.8, "lower_mark_eV": -4.3, "upper_mark_eV": -0.2}, "Pt 5d": {"electrons_per_atom": 9.1, "centre_eV": -3.49, "lower_mark_eV": -4.8, "upper_mark_eV": -2.0}, "Sn 5s": {"electrons_per_atom": 1.5, "centre_eV": -7.89, "lower_mark_eV": -9.4, "upper_mark_eV": -2.2}, "Sn 5p": {"electrons_per_atom": 3.0, "centre_eV": -3.26, "lower_mark_eV": -5.5, "upper_mark_eV": -0.4}}, "states_at_the_fermi_level_per_eV_per_atom": 0.46, "mean_states_per_eV_per_atom_in_ranges_from_the_fermi_level": {"−1.5 to 0 eV": 0.56, "−0.3 to 0 eV": 0.62, "0 to 0.3 eV": 0.44, "0 to 1.5 eV": 0.55}, "shares_at_the_fermi_level_percent": {"Sn 5p": 32, "Pt 5d": 20, "Sr 4d": 16, "Ti 3d": 16, "Sn 5s": 2, "the rest": 12}, "states_at_the_fermi_level_per_eV_per_atom_of_its_element": {"Sr 4d": 0.38, "Ti 3d": 0.75, "Pt 5d": 0.23, "Sn 5s": 0.035, "Sn 5p": 0.49}}, "ground_state": {"method": "r²SCAN", "program": "our DFT code", "energy_above_hull_meV_per_atom": 81, "magnetic_order": "antiferromagnetic", "kind_of_order_is_decided_in_this_method": false}, "notes_on_the_results": {"notes": ["Within 1.5 eV of the Fermi level the density of states, per eV and atom and averaged over about 0.1 eV, is highest (0.81) at −0.35 eV. Within 1.5 eV of the Fermi level it is lowest (0.32) at the lower end of that range.", "The remaining notes are on the crystal's structure and ground state.", "The magnetic order is undecided, since the lowest states are too close to rank with confidence."]}, "run_times": {"this_property": ["Our DFT code, r²SCAN single point with density of states, 2 runs (20 atoms, 192 k-points, 588-point k-mesh for the density of states, spin-polarised): 2.8 to 4.1 min each on 16 vCPUs (Intel Xeon).", "Of these, the runs added for the analysis of the shells (methods run: r²SCAN) used 65 vCPU-minutes.", "Of these, the runs added for the analysis of the Fermi level (methods run: r²SCAN) used 45 vCPU-minutes.", "A calculation may also rest on runs that weren't added for it."]}}